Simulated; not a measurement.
{"formula": "Rb4NaCu3F12", "space_group": "I4/mmm", "property": "Bader charges", "method": {"name": "r²SCAN, with Bader's analysis of the density", "program": "our DFT code", "known_error": "In our tests on over 100 crystals, our DFT code's and VASP's mean charges of an element differed by 0.01 e in the median, and by about 0.3 e at most, in perchlorates, where our DFT code's match a calculation with all the electrons."}, "notes": ["Sites are numbered by element in the order of the structure's list, and are given only where an element's atoms differ by 0.05 e or more.", "A Bader charge is not an oxidation state: in a salt it's usually smaller, and in an alloy it also counts how the atoms share the space.", "Our own script averages the atoms' charges, and gives any maximum of the density on a bond between two like atoms of a non-metal or metalloid to those atoms.", "The remaining notes are on the crystal's structure and ground state.", "r²SCAN can choose the wrong magnetic order, or give one to a crystal that really has none."], "caution": "The crystal's structure or ground state is in some doubt; see the notes after the results.", "structure": {"cell": {"a": 8.325, "c": 8.143}, "sites": [["Rb", "8f", 0.25, 0.25, 0.25], ["Na", "2a", 0, 0, 0], ["Cu", "2b", 0, 0, 0.5], ["Cu", "4c", 0, 0.5, 0], ["F", "4d", 0, 0.5, 0.25], ["F", "4e", 0, 0, 0.2695], ["F", "8i", 0.2766, 0, 0], ["F", "8j", 0.2629, 0.5, 0]], "relaxed_in": "r²SCAN", "starting_structure": "a calculated one from the Alexandria database"}, "values": {"mean_charges_e": {"Rb": 0.9, "Na": 0.91, "Cu": 1.53, "F": -0.76}, "charges_of_unlike_sites_e": {"Cu1": 1.63, "Cu2": 1.47}, "mean_basin_volumes_Å3": {"Rb": 22.1, "Na": 7.7, "Cu": 8.2, "F": 13.5}}, "ground_state": {"method": "r²SCAN", "program": "our DFT code", "energy_above_hull_meV_per_atom": 0, "magnetic_order": "antiferromagnetic", "kind_of_order_is_decided_in_this_method": false}, "notes_on_the_results": {"notes": ["The remaining notes are on the crystal's structure and ground state.", "The crystal's relaxation began in space group Im-3m with 20 atoms in the primitive cell, and didn't keep that symmetry.", "The magnetic order is undecided, since the states that were compared may fill their orbitals differently.", "Against the structure on which the magnetic orders were first compared, the lowest one's relaxation strains the crystal by up to 1.3% and shifts atoms by up to 0.11 Å.", "Without a U, the gap in r²SCAN of a compound with moments on an open d shell can be several times too narrow."]}, "run_times": {"this_property": ["Our DFT code, r²SCAN single point with Bader charges (40 atoms, 256 k-points, spin-polarised): 74 s on 16 vCPUs (AMD EPYC)."]}}